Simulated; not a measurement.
{"formula": "BaZr(BO3)2", "space_group": "R-3", "property": "core-level binding energy in X-ray photoemission", "of": {"line": "Ba 3d5/2"}, "method": {"name": "HSE06 without the valence electrons' spin–orbit coupling, with a core electron taken out of one atom in a supercell of 80 atoms, and the valence electrons relaxed (ΔSCF)", "program": "dft", "known_error": "In our tests without moments, this calculation in HSE06 put 15 measured lines of elements past Ti too low by 0.4 to 2.8 eV, and in our runs it put the 3d lines of Ba and Cs about 5 eV below estimates that add r²SCAN's shift to the metal's measured line, so only differences between one element's crystals should be set against measurements."}, "notes": ["The hole leaves the supercell charged. The DFT code adds 0.61 eV for its periodic images, with the electrons' permittivity of 2.9 to 3.4 that it gives in r²SCAN.", "Counted from the valence band's top, an energy tells as much of that top as of the atom's charge, and a spectrum that is counted from the Fermi level would lie higher.", "The energies are the calculation's own, with no measured line to set their scale. In the supercell, the DFT code's search for a lower state of the electrons was off. Satellites, vibrations and surfaces are left out.", "The remaining notes are on the crystal's structure and ground state.", "The gap in r²SCAN is typically 20 to 30% too narrow, by our tests."], "values": {"binding_energy_from_the_valence_band_top_eV": 773.64, "counted_from": "the valence band's top"}, "structure": {"cell": {"a": 5.182, "c": 16.957}, "sites": [["Ba", "3a", 0, 0, 0], ["Zr", "3b", 0, 0, 0.5], ["B", "6c", 0, 0, 0.2384], ["O", "18f", 0.0345, 0.4619, 0.9066]], "relaxed_in": "r²SCAN", "starting_structure": "a calculated one from the Alexandria database"}, "ground_state": {"method": "r²SCAN", "program": "dft", "energy_above_hull_meV_per_atom": 0, "magnetic_order": "none"}, "notes_on_the_results": {"notes": ["The same calculation in plain r²SCAN gives 777.31 eV. Part of that difference is the core's own, and alike in all of the element's crystals."]}, "run_times": {"this_property": ["HSE06 single point (10 atoms, 32 k-points): 7 s on 16 vCPUs (Intel Xeon).", "r²SCAN DFPT permittivity and Born charges with their ground state (10 atoms, 81 k-points, further k-points of its own for the field's response): 8 s on 16 vCPUs (Intel Xeon).", "pydefect, image-charge correction: 2 s on 4 vCPUs (AMD EPYC).", "HSE06 ΔSCF core-level binding energy from a ground state and a spin-polarised core-hole run (80 atoms, 4 k-points): 17 min on 16 vCPUs (Intel Xeon).", "r²SCAN single point (10 atoms, 32 k-points): 6 s on 4 vCPUs (Intel Xeon).", "r²SCAN ΔSCF core-level binding energy from a ground state and a spin-polarised core-hole run (80 atoms, 4 k-points): 65 s on 16 vCPUs (Intel Xeon).", "Together these used 5.0 vCPU-hours."]}}